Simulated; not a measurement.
{"property": "XPS core-level shifts at a defect", "host": "wurtzite AlN", "formula": "AlN", "space_group": "P6_3mc", "defect": "B on a site of Al next to an interstitial H", "symbol": "B_Al–H_i(-1)", "charge": -1, "series": ["Core-level shifts of B in wurtzite AlN", "Core-level shifts of the host's atoms around a guest on a site of Al next to an interstitial H in wurtzite AlN"], "method": "Every value is calculated by DFT, and not measured, in the plane-wave PAW program VASP 6.6.1. The cell has 160 sites, on a lattice from r²SCAN in our DFT code, with one mean-value k-point, a cutoff of 410 eV and the PAW files Al_GW, B_GW, H and N. The start is the lowest state of this charge in an earlier search of many sites, shapes and spins, in r²SCAN and HSE06. Its relaxation is in the meta-GGA r²SCAN, as a closed shell. That state's bonds, charges and core levels are used to choose at most three atoms, within 5.5 Å of the defect. On that structure, r²SCAN, the screened hybrid HSE06 and the GGA PBEsol give each one's binding energy as the difference of two total energies (ΔSCF), without and with a whole core hole. Its electron leaves the cell, the valence electrons relax, and the atoms and the other core electrons are held. The hole has no spin, and there is no spin–orbit coupling. Such an energy holds a constant of the PAW file, so only its shift is given, from a reference in the same supercell. Our own code aligns each cell with the perfect one by its far atoms' core levels, and takes out the potential of a charged defect's images, as Kumagai and Oba's point charges (Phys. Rev. B 89, 195205) in the crystal's calculated static permittivity. Bader charges are from critic2, with the smooth valence density summed in the whole density's basins, so they can differ from all-electron ones. The warm-ups start from neutral atoms' density, which in a charged cell draws a harmless warning from VASP's mixer (BRMIX).", "definitions": "A positive shift is to a higher binding energy. It's that between two peaks of one sample, with one Fermi level, in the limit of few defects. A defect that moves the Fermi level also moves all the peaks together, which isn't counted. A charged defect's own potential is counted, with no screening by free carriers or by a nearby defect of the other sign. The initial-state part is from the Kohn–Sham core level in the ground state, and the screening part is the rest, which is negative where the electrons screen the hole better than at the reference. The final state is the one that an SCF with a closed shell reached, and there are no satellites, widths or intensities. Few atoms lie beside a dilute defect, so a shift doesn't show that its peak could be seen. A small v is a vacancy.", "lab_check": "This method missed its lab check, whose mark was a mean miss of 25%. On 36 shifts of a host's atom with one or two known bonds changed, r²SCAN's mean miss was 0.63 eV, or 56% of the measured shifts' mean size (59% in HSE06 and 52% in PBEsol). Of the 34 that were measured at 0.3 eV or more, it gave 33 the right sign and 1 almost no shift, but it gave the smaller shift of Si–H in silicon the wrong sign. All are lines of O, C, Si, Ge or As, so no metal's line was checked, and none was measured at a lone defect in a bulk crystal. They are of the same bond at a surface, at an interface or in a film, where its strain, screening and charge differ. Our shift was too large in 13 of the 14 where our defect was charged (mostly O–H), and too small in 15 of the 22 where it was neutral. On 6 shifts between two forms of a guest, mostly in heavily doped or implanted samples, r²SCAN's mean miss was 2.55 eV (89%), with every sign right. Most of that miss is from two shifts in SiO₂ between forms of opposite charge, which it made about 2.5 times too large.", "known_error": "In our tests in r²SCAN, a cell about twice as large moved 35 shifts at 16 charged defects by a mean 0.02 eV (1.5% of their mean size) and at most 0.08, and 12 shifts at 6 neutral ones by a mean 0.04 eV (6%) and at most 0.15, at a deep defect in silicon. A cutoff of 600 eV with harder PAW files for the light elements moved 20 shifts by a mean 0.01 eV (0.7%). Like atoms' core levels in the perfect cells differ by up to 0.04 eV, and mostly by under 0.01, so a shift of under 0.1 eV means little. Searching 61 defects again, with three times the random moves, found a lower state at 7 of their 183 stable charges (4%).", "notes": ["H has no core level.", "In our test on one pair of gas molecules, the frozen core of this PAW file for B made the B 1s shift 7% larger than all-electron ΔSCF's in PySCF.", "In our tests on a few gas molecules, the frozen core of this PAW file for Al put two Al 2p shifts a mean 0.15 eV (12%) off all-electron ΔSCF's in PySCF."], "lines": [{"line": "B 1s", "atom": "B1", "which": "the defect's own B", "neighbours_in_r²SCAN": "1 H at 1.22 Å and 3 N at 1.63 to 1.64 Å", "Bader_charge_in_r²SCAN_e": 2.08, "against": "the line of B_Al(0) in the same crystal", "shift_eV": {"r²SCAN": -1.41, "HSE06": -1.45, "PBEsol": -1.4}, "agreement_between_methods": "The three methods agree on the sign. They span 0.05 eV, or 4% of their mean size.", "parts_in_r²SCAN_eV": {"initial_state": -1.37, "screening": -0.04}, "alignment_and_images_included_in_r²SCAN_eV": -0.39, "reference_sites_in_r²SCAN": [{"neighbours": "4 N at 1.66 to 1.68 Å", "Bader_charge_e": 2.13}]}, {"line": "N 1s", "atom": "N3", "which": "the N whose bonds the defect changes most, or one of several such, which is on or near a site of its own, 1.6 Å from the nearest part of the defect", "neighbours_in_r²SCAN": "1 B at 1.63 Å and 3 Al at 1.90 to 1.92 Å", "Bader_charge_in_r²SCAN_e": -2.31, "against": "the line of N in the perfect crystal", "shift_eV": {"r²SCAN": -0.28, "HSE06": -0.27, "PBEsol": -0.25}, "agreement_between_methods": "The three methods agree on the sign. They span 0.03 eV, or 11% of their mean size.", "parts_in_r²SCAN_eV": {"initial_state": -0.2, "screening": -0.08}, "alignment_and_images_included_in_r²SCAN_eV": -0.44, "reference_sites_in_r²SCAN": [{"neighbours": "4 Al at 1.89 to 1.90 Å", "Bader_charge_e": -2.4}]}, {"line": "Al 2p", "atom": "Al6", "which": "the Al whose bonds the defect changes most, or one of several such, which is on or near a site of its own, 1.8 Å from the nearest part of the defect", "neighbours_in_r²SCAN": "1 H at 1.83 Å, 4 N at 1.90 to 1.92 Å and 1 B at 2.47 Å", "Bader_charge_in_r²SCAN_e": 2.4, "against": "the line of Al in the perfect crystal", "shift_eV": {"r²SCAN": -0.42, "HSE06": -0.42, "PBEsol": -0.43}, "agreement_between_methods": "The three methods agree on the sign. They span 0.01 eV, or 2% of their mean size.", "parts_in_r²SCAN_eV": {"initial_state": -0.36, "screening": -0.06}, "alignment_and_images_included_in_r²SCAN_eV": -0.43, "reference_sites_in_r²SCAN": [{"neighbours": "4 N at 1.89 to 1.90 Å", "Bader_charge_e": 2.4}]}], "structure_in_r²SCAN": {"shape": "One B lies 0.78 Å from a 4-fold site of Al, with 1 H at 1.22 Å and 3 N at 1.63 to 1.64 Å. One H lies between the sites, with 1 B at 1.22 Å, 2 Al at 1.83 to 1.84 Å and 5 N at 2.08 to 2.19 Å. Those two atoms are 1.22 Å apart.", "largest_force_eV_per_Å": 0.02, "triplet_above_the_closed_shell_at_this_structure_and_k_point_eV": 4.9, "nearest_and_most_shifted_atoms": {"columns": "atom, x, y and z (Å from the defect's middle), Bader charge (e), and initial-state shift (eV; Al 2p, B 1s and N 1s) from its own site in the perfect crystal, or for one of the defect's own atoms from its reference", "rows": ["B1 -0.490 -0.283 -0.222 +2.08 -1.37", "H2 0.491 0.283 0.223 -0.78 –", "N3 0.324 -1.454 -1.020 -2.31 -0.20", "N4 -1.092 1.013 -1.020 -2.32 -0.18", "N5 -1.063 -0.613 1.277 -2.31 -0.11", "Al6 1.944 -0.593 -0.456 +2.40 -0.36", "Al7 0.462 1.993 -0.460 +2.40 -0.32", "N8 0.452 2.085 1.457 -2.38 -0.46", "N9 2.029 -0.650 1.463 -2.38 -0.47", "N10 2.050 1.187 -1.115 -2.38 -0.63", "Al11 1.999 1.155 2.028 +2.40 -0.32", "Al12 -1.105 1.156 2.000 +2.39 -0.32", "Al13 0.448 -1.535 2.001 +2.39 -0.32", "N14 -2.857 -1.648 -1.111 -2.31 -2.03", "Al15 0.372 -1.515 -2.925 +2.40 -0.38", "Al16 -1.125 1.082 -2.925 +2.40 -0.37", "N17 -1.158 -0.667 -3.579 -2.40 -0.61", "Al18 -2.705 -1.558 -2.911 +2.40 -0.95", "Al19 -2.713 -3.332 -0.506 +2.40 -1.01", "Al20 -4.243 -0.681 -0.506 +2.40 -1.01", "N21 -2.685 -3.356 -3.576 -2.40 -0.53", "N22 -4.254 -0.648 -3.580 -2.40 -0.52"]}, "references": {"B_Al(0)": "One B lies on a 4-fold site of Al, with 4 N at 1.66 to 1.68 Å."}, "primitive_cell_Å": ["3.1071 0.0000 0.0000", "-1.5536 2.6908 0.0000", "0.0000 0.0000 4.9789"], "supercell_matrix": [[-4, 0, 0], [1, -2, 2], [2, 5, 0]], "nearest_image_Å": 12.4}, "run_times": ["r²SCAN relaxation in VASP, with core levels and a triplet's single point, 2 runs (160 to 161 atoms): 589 to 590 s each on 16 vCPUs (AMD EPYC).", "r²SCAN relaxation of the perfect cell in VASP, with core levels (160 atoms): 205 s on 16 vCPUs (AMD EPYC).", "r²SCAN single point in VASP, and its Bader charges in critic2, 3 runs (160 to 161 atoms): 192 to 316 s each on 16 vCPUs (AMD EPYC, Intel Xeon).", "r²SCAN single points without a core hole and with each, in VASP, from a semilocal warm-up, 4 runs (160 to 161 atoms): 252 to 350 s each on 16 vCPUs (AMD EPYC).", "HSE06 single point without a core hole, in VASP, from a semilocal warm-up, 3 runs (160 to 161 atoms): 448 to 665 s each on 16 vCPUs (AMD EPYC, Intel Xeon).", "HSE06 single point with a core hole, in VASP, from a semilocal warm-up, 6 runs (160 to 161 atoms): 383 to 611 s each on 16 vCPUs (AMD EPYC, Intel Xeon).", "PBEsol single points without a core hole and with each, in VASP, from a semilocal warm-up, 4 runs (160 to 161 atoms): 89 to 339 s each on 16 vCPUs (AMD EPYC, Intel Xeon).", "PBEsol single point without a core hole, in VASP, from a semilocal warm-up (160 atoms): 59 s on 16 vCPUs (Intel Xeon)."]}